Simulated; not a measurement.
{"formula": "C2H6O6S2Zn", "space_group": "Cc", "property": "Bader charges", "method": {"name": "r²SCAN+rVV10, with Bader's analysis of the density", "program": "our DFT code", "known_error": "In our tests on over 100 crystals, our DFT code's and VASP's mean charges of an element differed by 0.01 e in the median, and by about 0.3 e at most, in perchlorates, where our DFT code's match a calculation with all the electrons."}, "notes": ["Sites are numbered by element in the order of the structure's list, and are given only where an element's atoms differ by 0.05 e or more.", "A Bader charge is not an oxidation state: in a salt it's usually smaller, and in an alloy it also counts how the atoms share the space.", "Our own script averages the atoms' charges, and gives any maximum of the density on a bond between two like atoms of a non-metal or metalloid to those atoms.", "The remaining notes are on the crystal's structure and ground state.", "The gap in r²SCAN+rVV10 is typically 20 to 30% too narrow, by our tests."], "values": {"mean_charges_e": {"Zn": 1.41, "H": 0.28, "C": 0.4, "O": -1.29, "S": 1.93}, "charges_of_unlike_sites_e": {"H1": 0.11, "H2": 0.1, "H3": 0.08, "H4": 0.08, "H5": 0.64, "H6": 0.64, "O1": -1.34, "O2": -1.33, "O3": -1.34, "O4": -1.33, "O5": -1.2, "O6": -1.19}, "mean_basin_volumes_Å3": {"Zn": 9.0, "H": 4.6, "C": 8.0, "O": 15.0, "S": 14.4}}, "structure": {"cell": {"a": 8.193, "b": 10.622, "c": 8.871, "beta": 117.08}, "sites": [["Zn", "4a", -0.0057, 0.1436, -0.003], ["H", "4a", 0.0808, 0.1627, 0.5879], ["H", "4a", 0.0684, 0.4407, 0.846], ["H", "4a", 0.0736, 0.4454, 0.6467], ["H", "4a", 0.2385, 0.2371, 0.7817], ["H", "4a", 0.3801, 0.4506, 0.7863], ["H", "4a", 0.3568, 0.3073, 0.1706], ["C", "4a", 0.1228, 0.1726, 0.7228], ["C", "4a", 0.1345, 0.4825, 0.7755], ["O", "4a", 0.0342, 0.0631, 0.2198], ["O", "4a", 0.1202, 0.3088, 0.1116], ["O", "4a", 0.2062, 0.0441, 0.994], ["O", "4a", 0.2355, 0.3017, 0.4255], ["O", "4a", 0.3242, 0.4644, 0.8637], ["O", "4a", 0.4813, 0.2877, 0.2593], ["S", "4a", 0.0795, 0.3477, 0.2595], ["S", "4a", 0.2058, 0.0179, 0.8247]], "relaxed_in": "r²SCAN+rVV10", "starting_structure": "a measured one from the Crystallography Open Database"}, "ground_state": {"method": "r²SCAN+rVV10", "program": "our DFT code", "energy_above_hull_meV_per_atom": 247, "magnetic_order": "none"}, "run_times": {"this_property": ["Our DFT code, r²SCAN+rVV10 single point with Bader charges (34 atoms, 128 k-points): 34 s on 16 vCPUs (AMD EPYC)."]}}